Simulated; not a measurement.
{"formula": "LaRh2B", "space_group": "P6_222", "property": "orbital make-up of the electronic states", "method": {"name": "r²SCAN, with Löwdin's projections of the states", "program": "our DFT code", "known_error": "In our tests on 61 crystals, our DFT code and VASP agreed within 0.05 eV on a centre and 1 point on a share nine times in ten, but another choice of orbitals often changes a share by 10 to 60% of itself, and typically moves a centre by 0.1 eV, or by 0.3 for an early metal's d and 0.7 for a metal's p."}, "notes": ["Our DFT code projects the states on free atoms' orbitals, made orthogonal by Löwdin's method, and our own script averages over energy, so counts and shares are approximate.", "A shell's centre is the mean energy of the middle 80% of its filled states, over all its element's atoms, and its marks are the means around their 10% and 90% points. Its count includes its share of the bonds, so a formally empty shell has one too.", "Energies are from the Fermi level, and states are counted down to −12 eV, or −17 for La 5d and B 2p. A shell may have gaps between its marks, so its centre is a mean and needn't be a level. Weight in a distant band can pull a mark far out, and the centre too.", "Densities of states are of both spins, and are converged to about 5%, except beside narrow peaks and in dips. Those at the Fermi level are averaged over about 0.1 eV, so beside a steep edge they take in its tail.", "The rest of the states lies in shells that aren't named, such as most elements' outer s, or in no orbital, as between the atoms. Most metals' empty p shells aren't projected on, so their neighbours' counts and shares take in part of that weight.", "The d shell of La is wide enough to take in part of the neighbours' states, so its weight in the filled states and at the Fermi level can be too high.", "The f shell of La is empty in the free atom, so its count is mixed in from other states, and its weight in the filled states and at the Fermi level depends much on the projection."], "values": {"filled_shells": {"La 5d": {"electrons_per_atom": 2.0, "centre_eV": -2.7, "lower_mark_eV": -6.2, "upper_mark_eV": -0.6}, "La 4f": {"electrons_per_atom": 0.2, "centre_eV": -1.9, "lower_mark_eV": -4.3, "upper_mark_eV": -0.4}, "Rh 4d": {"electrons_per_atom": 8.3, "centre_eV": -2.42, "lower_mark_eV": -4.5, "upper_mark_eV": -0.9}, "B 2p": {"electrons_per_atom": 2.3, "centre_eV": -3.42, "lower_mark_eV": -5.4, "upper_mark_eV": -0.8}}, "states_at_the_fermi_level_per_eV_per_atom": 0.44, "mean_states_per_eV_per_atom_in_ranges_from_the_fermi_level": {"−1.5 to 0 eV": 1.02, "−0.3 to 0 eV": 0.52, "0 to 0.3 eV": 0.43, "0 to 1.5 eV": 0.42}, "shares_at_the_fermi_level_percent": {"Rh 4d": 41, "La 5d": 22, "B 2p": 21, "La 4f": 3, "the rest": 15}, "states_at_the_fermi_level_per_eV_per_atom_of_its_element": {"La 5d": 0.38, "La 4f": 0.046, "Rh 4d": 0.36, "B 2p": 0.36}}, "structure": {"cell": {"a": 5.635, "c": 7.245}, "sites": [["La", "3c", 0.5, 0, 0], ["Rh", "6i", 0.1435, 0.287, 0], ["B", "3d", 0.5, 0, 0.5]], "relaxed_in": "r²SCAN", "starting_structure": "a calculated one from the Alexandria database"}, "ground_state": {"method": "r²SCAN", "program": "our DFT code", "energy_above_hull_meV_per_atom": 81, "magnetic_order": "none"}, "notes_on_the_results": {"notes": ["Within 1.5 eV of the Fermi level the density of states, per eV and atom and averaged over about 0.1 eV, is highest (1.90) at −1.45 eV. It stays above half of that from −1.93 to −0.98 eV, which reaches beyond those 1.5 eV. Within 1.5 eV of the Fermi level it is lowest (0.28) at +1.00 eV."]}, "run_times": {"this_property": ["Our DFT code, r²SCAN single point with density of states (12 atoms, 245 k-points, 1,764-point k-mesh for the density of states): 41 s on 16 vCPUs (Intel Xeon)."]}}